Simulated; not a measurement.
{"step": "CH3C(C)C* → CH2C(C)C* + H*", "face": "Ni(111)", "about": "Part of a network of reactions for the thermal atomic layer deposition of Ni on itself. The slab was cut from the crystal at rev-vdW-DF2's lattice (a = 3.497 Å), and is 6.1 Å thick, with its lowest 50% of atoms held. It's a magnet in rev-vdW-DF2, with up to 0.7 μB on an atom, and the learned potentials that proposed its structures take no spin. In rev-vdW-DF2's tests of this slab with Cl, CO and an adatom, a finer k-mesh than the energies' moved an energy of adsorption by up to 0.01 eV (0.8%), a wider cell (where the site was the same) by 0.007 eV (0.4%), and more held layers by 0.01 eV (0.6%), where the percentages are of those energies' mean size. r²SCAN+rVV10 makes the clean slab a stronger magnet than rev-vdW-DF2 does (0.81 μB an atom against 0.65), and can stand apart on it: counted from CH₄ and H₂, it puts a C atom 0.48 eV higher, against at most 0.13 on the pure metals without spin.", "method": "Plane-wave PAW DFT in our DFT code. rev-vdW-DF2 made the structures and vibrations, from starts that learned potentials proposed, and r²SCAN+rVV10, optB88-vdW and RPBE are single points on those structures. optB88-vdW is close kin to rev-vdW-DF2, so their agreement shows little, and RPBE has no dispersion, so it binds large fragments too weakly. A star marks what is adsorbed. Each fragment is alone in its cell on a clean face, where a film that grows is crowded and rough. Energies are electronic, with no zero-point energy unless they say so. The slab is Ni64, with its lowest 32 atoms held, in a cell of 0.85 nm² by 22.5 Å, with a dipole correction. Its k-mesh is 2×2 shifted for structures and 3×3 shifted for energies, which are extrapolated from a Gaussian smearing of 0.2 eV. Each energy had a search for lower electronic states. rev-vdW-DF2's also tested for a magnet, and the other methods have spin only where it found one. Wavenumbers are with the slab held still, so by the reduced mass the stretch of a bond to one of its atoms is too low, by up to about half where that atom is much the lighter. Reactants and products are each at their lowest found, and apart, from runs that aren't among those timed here. Atoms count as bonded within 1.22 times the sum of their covalent radii plus 0.1 Å, and hollows of different stacking aren't told apart.", "search": "The learned potential PET-MAD began 18 scans and 40 guesses with the bonds half made, and refined the lowest, which it also tried at 24 other places. Another learned potential climbed from 32 copies of the lowest tops. DFT tried 4 of the lowest paths, and a lower one may exist. Moves between sites and conformers are taken to be faster than the step. One calculator jumped between all these structures, which is the likely cause of any warning on its trajectory's energy.", "known_errors": ["Against 15 barriers of small molecules on Ru, Rh, Ir and NiAl, derived from measurements (three are those of functionals that match molecular beams, one of them RPBE), the mean absolute error was 0.41 eV (46% of the mean size) in rev-vdW-DF2, 0.50 (55%) in r²SCAN+rVV10, 0.35 (39%) in optB88-vdW and 0.16 (18%) in RPBE. On average rev-vdW-DF2 put the 7 from the gas 0.56 eV (77%) too low, the 5 splittings on the surface 0.29 eV (31%) too low and the 3 recombinations 0.28 eV (22%) too high. In rev-vdW-DF2, 29 differences between them of over 0.2 eV (0.87 on average) were 58% off, and 86% had the right sign. So rev-vdW-DF2 missed our pass mark (0.2 eV and 25%, with differences under 50% off and 85% right in sign). RPBE met it. Trends between faces are barely tested. No measured case had a halogen, a precursor or a large ligand, or was on Mo or a silicide.", "A random 162 steps were searched again on PET-MAD alone, about three times as hard and from another seed. In rev-vdW-DF2 its top was over 0.1 eV lower (about 14% of a typical barrier) in 24, and that much higher in 11. Only 10 of the lower ones were converged saddles that lead to the products, and those were at most 0.5 eV lower.", "As a test of the program alone, VASP made r²SCAN+rVV10 single points on the same structures for 1099 steps of smaller fragments without spin. Its barriers differed from our DFT code's by a mean 0.004 eV (0.6% of their mean size), and by at most 0.03."], "outcome": "The top is a saddle that was converged on DFT's forces, with a negative curvature along its mode. DFT relaxations from its two sides gave the structures before and after it. Those could stop at 0.05 eV/Å, so either may be a shelf and no true minimum.", "top_above_the_reactants_eV": {"rev-vdW-DF2": 1.32, "r²SCAN+rVV10": 1.41, "optB88-vdW": 1.41, "RPBE": 1.55, "range": "0.23 eV, 16% of their mean size (0.09 eV without RPBE)"}, "reaction_energy_eV": {"rev-vdW-DF2": 0.69, "r²SCAN+rVV10": 0.79, "optB88-vdW": 0.71, "RPBE": 0.7, "range": "0.10 eV, 14% of their mean size (0.10 eV without RPBE)", "signs": "agree"}, "rates": {"about": "By transition-state theory, at kT/h over the highest in free energy of the top and the two sides, with no tunnelling, diffusion or count of equivalent paths. Where two fragments meet, a constant is per site, and is to be multiplied by both coverages. The adsorbate's atoms vibrate harmonically on a rigid slab, with imaginary modes and those under 50 cm⁻¹ raised to that, which understates the entropy of what is loosely bound.", "°C": [200, 300, 400], "forward": {"rev-vdW-DF2_zero_point_change_to_the_top_eV": -0.16, "rev-vdW-DF2_prefactor_over_the_top_at_300_°C_per_s": "3.0e+12", "log10_rate_constant_per_s": {"rev-vdW-DF2": [0.1, 2.3, 3.9], "r²SCAN+rVV10": [-0.8, 1.5, 3.2], "optB88-vdW": [-0.8, 1.5, 3.2], "RPBE": [-2.4, 0.3, 2.1], "range": [2.5, 2.0, 1.8], "range_without_RPBE": [0.9, 0.8, 0.7]}}, "backward": {"rev-vdW-DF2_zero_point_change_to_the_top_eV": -0.03, "rev-vdW-DF2_prefactor_over_the_top_at_300_°C_per_s": "4.2e+12", "log10_rate_constant_per_s": {"rev-vdW-DF2": [6.1, 7.3, 8.1], "r²SCAN+rVV10": [6.2, 7.4, 8.2], "optB88-vdW": [5.3, 6.7, 7.6], "RPBE": [3.8, 5.4, 6.5], "range": [2.4, 2.0, 1.7], "range_without_RPBE": [0.9, 0.7, 0.6]}}}, "in_rev-vdW-DF2": {"apart": {"CH3C(C)C*": "C to 3 Ni (×2); C to 1 Ni", "CH2C(C)C*": "C to 3 Ni (×2)", "H*": "H to 3 Ni"}, "along_the_path": {"before": {"eV_against_the_top_on_the_structures_mesh": -0.63, "parting_C4–H7_Å": 1.1, "bonded": "C to 3 Ni (×2); C to 1 Ni"}, "top": {"eV_against_the_top_on_the_structures_mesh": 0.0, "parting_C4–H7_Å": 1.55, "bonded": "C to 3 Ni (×2); C to 2 Ni; C to 1 Ni; H to 1 Ni"}, "after": {"eV_against_the_top_on_the_structures_mesh": -0.46, "parting_C4–H7_Å": 2.45, "bonded": "C to 3 Ni (×2); C to 1 Ni (×2); H to 3 Ni"}}, "at_the_top": {"bonds_to_the_slab_Å": {"C1–Ni(s)": [1.86, 1.88, 1.89], "C2–Ni(s)": [2.1, 2.28], "C3–Ni(s)": [1.86, 1.88, 1.89], "C4–Ni(s)": [2.1], "H7–Ni(s)": [1.54]}, "own_bonds_Å": {"C1–C2": 1.47, "C2–C3": 1.47, "C2–C4": 1.47, "C4–H5": 1.09, "C4–H6": 1.09}, "bader_charge_e": -0.95, "bader_charges_e": {"C1": -0.45, "C2": -0.04, "C3": -0.45, "C4": -0.09, "H5": 0.06, "H6": 0.07, "H7": -0.04}, "work_function_eV": {"clean": 5.33, "with_it": 4.86}, "d_band_centre_of_the_bonded_atoms_when_clean_eV": -1.46, "moment_of_the_cell_μB": {"clean": 41.45, "with_it": 38.51}, "largest_move_of_a_slab_atom_Å": 0.24, "wavenumbers_cm-1": "949i 179 230 255 359 369 452 467 561 573 587 860 875 962 1083 1140 1189 1398 1745 3002 3084", "structure_Å": "C1 0.00 0.00 1.20; C2 -0.61 -1.24 1.72; C3 0.00 -2.47 1.19; C4 -1.97 -1.24 2.28; H5 -2.23 -2.15 2.82; H6 -2.23 -0.32 2.82; H7 -3.26 -1.25 1.43; Ni(s) 0.17 -1.23 -0.23; Ni(s) -1.11 1.00 0.08; Ni(s) 1.35 0.87 0.23; Ni(s) -2.32 -1.23 0.21; Ni(s) -1.11 -3.47 0.07; Ni(s) 1.34 -3.35 0.22"}}, "run_times": ["a search for a fragment's poses with the learned potential PET-MAD (71 atoms): 570 s on 16 vCPUs (AMD EPYC).", "a search for a step's saddles with the learned potential PET-MAD (71 atoms): 963 s on 16 vCPUs (Intel Xeon).", "rev-vdW-DF2 search for a saddle and its ends in our DFT code, with the learned potential PET-MAD choosing the steps, 2 runs (71 atoms): 1,052 to 1,223 s each on 16 vCPUs (AMD EPYC, Intel Xeon).", "rev-vdW-DF2 relaxation of a slab in our DFT code (64 atoms): 78 s on 16 vCPUs (AMD EPYC).", "rev-vdW-DF2 single point on a slab in our DFT code, with a search for lower electronic states, 3 runs (64 to 71 atoms): 141 to 168 s each on 16 vCPUs (AMD EPYC, Intel Xeon).", "r²SCAN+rVV10 single point on a slab in our DFT code, with a search for lower electronic states, 2 runs (64 to 71 atoms): 477 to 550 s each on 16 vCPUs (AMD EPYC, Intel Xeon).", "optB88-vdW single point on a slab in our DFT code, with a search for lower electronic states, 2 runs (64 to 71 atoms): 158 to 469 s each on 16 vCPUs (AMD EPYC, Intel Xeon).", "RPBE single point on a slab in our DFT code, with a search for lower electronic states, 2 runs (64 to 71 atoms): 280 to 316 s each on 16 vCPUs (Intel Xeon).", "searches for saddles and their ends with a learned potential, and not DFT (71 atoms): 24 s on one shared H100.", "rev-vdW-DF2 force constants of an adsorbate by finite differences in our DFT code, 2 runs (71 atoms): 376 to 862 s each on 16 vCPUs (AMD EPYC, Intel Xeon)."]}